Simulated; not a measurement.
{"formula": "CsNbB2O6", "space_group": "Pmn2_1", "property": "relaxed structure and ground state", "method": {"name": "LAK", "program": "VASP 6.6.1", "in_general": "The crystal is relaxed with density functional theory in VASP, a plane-wave PAW code, using LAK, a meta-GGA functional, with spin. DFT starts from a learned potential's guess (PET-MAD or PET-OMat) where that lies near the starting structure, and from the starting structure too where the guess goes far. A few collinear magnetic orders are tried wherever a moment survives, and the relaxation keeps the starting symmetry unless such an order lowers it. All this is at 0 K, for perfectly ordered crystals, without zero-point energy, spin–orbit coupling, a Hubbard U or long-range dispersion forces. VASP gives the energies, forces and stresses, and our own optimiser moves the atoms and the cell, with the stress corrected for the finite cutoff."}, "values": {"volume_Å3_per_atom": 14.92, "density_g_per_cm3": 3.82, "formation_energy_eV_per_atom": -2.74, "band_gap_eV": 4.04, "least_direct_gap_eV": 4.19, "magnetic_order": "none"}, "structure": {"cell": {"a": 7.58, "b": 4.04, "c": 9.745}, "sites": [["Cs", "2a", 0, 0.0399, 0], ["Nb", "2a", 0, 0.3642, 0.395], ["B", "4b", 0.1638, 0.5136, 0.6827], ["O", "2a", 0, 0.5423, 0.7483], ["O", "2a", 0, 0.9242, 0.3947], ["O", "4b", 0.178, 0.4273, 0.5489], ["O", "4b", 0.1914, 0.4189, 0.2592]], "relaxed_in": "LAK", "starting_structure": "a measured one from the Crystallography Open Database", "before_relaxation": {"space_group": "Pmn2_1", "cell": {"a": 7.527, "b": 3.988, "c": 9.717}, "sites": [["Cs", "2a", 0, 0.073, 0], ["Nb", "2a", 0, 0.3852, 0.3913], ["B", "4b", 0.1633, 0.509, 0.6784], ["O", "2a", 0, 0.535, 0.7453], ["O", "2a", 0, 0.94, 0.3904], ["O", "4b", 0.1782, 0.446, 0.5432], ["O", "4b", 0.1902, 0.437, 0.2677]]}}, "measured": ["Measured at an unlisted temperature: a = 7.527 Å, b = 3.988 Å and c = 9.717 Å (Akella and Keszler, Journal of Solid State Chemistry, 1995; COD 1510644). The relaxed volume is 2.3% larger. In the measured cell, the relaxed fractional coordinates put every atom within 0.14 Å of its measured place."], "notes_on_the_results": {"notes": ["Relaxed CsNbB₂O₆: space group Pmn2_1, 20 atoms in the primitive cell, 14.92 Å³ per atom, 3.82 g/cm³", "Neighbours: Cs has 8 O at 3.12 to 3.29 Å [5 more O at 3.80 to 3.87 Å]. Nb has 6 O at 1.78 to 2.26 Å [NbO₆ octahedron, uneven bonds, angles 83 to 97°]. B has 3 O (2 at 1.35 and 1 at 1.40 Å). O1 has 2 B at 1.40 Å (125° apart) and 2 Cs at 3.17 and 3.18 Å. O2 has 2 Nb at 1.78 and 2.26 Å (180° apart). O3 has 1 B at 1.35 Å, 1 Nb at 2.03 Å (B–O–Nb 134°) and 2 Cs at 3.12 and 3.29 Å. O4 has 1 B at 1.35 Å, 1 Nb at 1.98 Å (B–O–Nb 170°) and 1 Cs at 3.29 Å. The shortest Cs–B distance is 3.59 Å.", "DFT ends in this structure both from the starting structure and from a learned potential's guess.", "Formation energy: −2.740 eV per atom, from bcc Cs (space group Im-3m), bcc Nb (space group Im-3m), α-rhombohedral B (space group R-3m) and O₂ molecules.", "Magnetism: no moments survive from a start with parallel spins.", "Band gap (LAK): 4.04 eV, indirect, from the zone-boundary point k = (0, 0.5, 0) to Γ. The least direct gap is 4.19 eV, at Γ. Here k is in the reciprocal axes of the conventional cell."]}, "run_times": {"this_calculation": ["VASP, LAK single point, 3 runs (20 atoms): from 5.8 min (16 k-points, spin-polarised, light settings) to 6.3 min (72 k-points) on 4 vCPUs (AMD EPYC), summing to 18 min.", "The learned potential PET-OMat, finite-difference Hessian to precondition DFT's relaxation, 2 runs (20 atoms): 9 to 10 s each on 4 vCPUs (AMD EPYC).", "VASP, LAK relaxation, 2 runs (20 atoms): 13 min (16 k-points, 4 steps) and 19 min (12 k-points, 7 steps) on 4 vCPUs (AMD EPYC).", "VASP, LAK single point with band energies (20 atoms, 36 k-points, bands at 106 k-points): 9.0 min on 16 vCPUs (Intel Xeon).", "Together these used 5.7 vCPU-hours."]}}